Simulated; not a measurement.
{"formula": "SrGd2PtO5", "space_group": "P4/mbm", "property": "Mössbauer parameters", "of": {"nucleus": "155Gd"}, "method": {"name": "r²SCAN", "program": "dft", "known_error": "In our tests its isomer shifts missed 17 measured ones by 0.02 mm/s on average, of a range of 0.7."}, "notes": ["The parameters are for atoms at rest. Velocities are for the γ ray of 86.5 keV. The coupling is eQVzz, for the ground level's tabulated quadrupole moment Q of +1270 mb (Stone, IAEA, INDC(NDS)-0833, 2021).", "The isomer shift is against a source in SmPd₃, from the density at the nucleus by a straight line that is fitted to the measured shifts of 17 sites. Thirteen of those sites are in closely related silicides, and none is in an oxide. In our tests on three metals, Vzz was 0.4 to 1.6 times the measured one.", "Spin–orbit coupling is left out, which can move the gradients at and beside Gd and Pt. In our tests it moved some heavy elements' by next to nothing, and Bi's in Bi₂Se₃ by over half.", "The gradients are those of the magnetic state, whose order, uneven filling of the orbitals or slight distortion can give a site a gradient or an asymmetry that the structure's symmetry forbids.", "The remaining notes are on the crystal's structure and ground state.", "The gap in r²SCAN is typically 20 to 30% too narrow, by our tests.", "With spin–orbit coupling a gap in r²SCAN is usually too narrow, so it needn't be nearer the real one than the gap without.", "r²SCAN can choose the wrong magnetic order, or give one to a crystal that really has none."], "values": {"sites": {"Gd": {"isomer_shift_mm_per_s": 0.54, "quadrupole_coupling_mm_per_s": 3.85, "Vzz_1e21_V_per_m2": 8.74, "asymmetry": 0.42, "Vzz_axis": "along c"}}}, "structure": {"cell": {"a": 6.561, "c": 5.845}, "sites": [["Sr", "2a", 0, 0, 0], ["Gd", "4h", 0.1734, 0.6734, 0.5], ["Pt", "2d", 0, 0.5, 0], ["O", "2b", 0, 0, 0.5], ["O", "8k", 0.3559, 0.8559, 0.2531]], "relaxed_in": "r²SCAN", "starting_structure": "a guess, made by putting other elements into a known structure and scaling its cell"}, "ground_state": {"method": "r²SCAN", "program": "dft", "energy_above_hull_meV_per_atom": 34, "magnetic_order": "antiferromagnetic"}, "notes_on_the_results": {"notes": ["No hyperfine field is given, since in our tests at Eu and Gd its contact part was 3 to 8 times the whole measured field."]}, "run_times": {"this_property": ["r²SCAN single point with electric field gradients (18 atoms, 144 k-points, spin-polarised): 51 s on 16 vCPUs (Intel Xeon)."]}}